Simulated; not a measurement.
{"step": "CH3C(CH)CH3* → CH3C(C)CH3* + H*", "face": "CoAl(110)", "about": "Part of a network of reactions for the thermal atomic layer deposition of CoAl on itself. The slab was cut from the crystal at rev-vdW-DF2's lattice (a = 2.839 Å), and is 6.2 Å thick, with its lowest 50% of atoms held and Al and Co outermost. It's the face that NiAl and RhAl have lowest in rev-vdW-DF2, and its surface energy is 5% above that of CoAl's own lowest, (210), at the middle of the film's range of chemical potentials. In rev-vdW-DF2's tests of this slab with Cl, CO and an adatom, a finer k-mesh than the energies' moved an energy of adsorption by up to 0.02 eV (0.8%), a wider cell (where the site was the same) by 0.006 eV (0.3%), and more held layers by 0.04 eV (1.9%), where the percentages are of those energies' mean size. The clean slab has no moment in rev-vdW-DF2, but r²SCAN+rVV10 has a magnetic state that is 41 meV an atom lower, which isn't used.", "method": "Plane-wave PAW DFT in our DFT code. rev-vdW-DF2 made the structures and vibrations, from starts that learned potentials proposed, and r²SCAN+rVV10, optB88-vdW and RPBE are single points on those structures. optB88-vdW is close kin to rev-vdW-DF2, so their agreement shows little, and RPBE has no dispersion, so it binds large fragments too weakly. A star marks what is adsorbed. Each fragment is alone in its cell on a clean face, where a film that grows is crowded and rough. Energies are electronic, with no zero-point energy unless they say so. The slab is Al32Co32, with its lowest 32 atoms held, in a cell of 0.91 nm² by 25 Å, with a dipole correction. Its k-mesh is 2×2 shifted for structures and 3×3 shifted for energies, which are extrapolated from a Gaussian smearing of 0.2 eV. Each energy had a search for lower electronic states. rev-vdW-DF2's also tested for a magnet, and the other methods have spin only where it found one. Wavenumbers are with the slab held still, so by the reduced mass the stretch of a bond to one of its atoms is too low, by up to about half where that atom is much the lighter. Reactants and products are each at their lowest found, and apart, from runs that aren't among those timed here. Atoms count as bonded within 1.22 times the sum of their covalent radii plus 0.1 Å, and hollows of different stacking aren't told apart.", "search": "The learned potential PET-MAD began 18 scans and 40 guesses with the bonds half made, and refined the lowest, which it also tried at 24 other places. Another learned potential climbed from 32 copies of the lowest tops. DFT tried 3 of the lowest paths, and a lower one may exist. Moves between sites and conformers are taken to be faster than the step. One calculator jumped between all these structures, which is the likely cause of any warning on its trajectory's energy.", "known_errors": ["Against 15 barriers of small molecules on Ru, Rh, Ir and NiAl, derived from measurements (three are those of functionals that match molecular beams, one of them RPBE), the mean absolute error was 0.41 eV (46% of the mean size) in rev-vdW-DF2, 0.50 (55%) in r²SCAN+rVV10, 0.35 (39%) in optB88-vdW and 0.16 (18%) in RPBE. On average rev-vdW-DF2 put the 7 from the gas 0.56 eV (77%) too low, the 5 splittings on the surface 0.29 eV (31%) too low and the 3 recombinations 0.28 eV (22%) too high. In rev-vdW-DF2, 29 differences between them of over 0.2 eV (0.87 on average) were 58% off, and 86% had the right sign. So rev-vdW-DF2 missed our pass mark (0.2 eV and 25%, with differences under 50% off and 85% right in sign). RPBE met it. Trends between faces are barely tested. No measured case had a halogen, a precursor or a large ligand, or was on Mo or a silicide.", "A random 162 steps were searched again on PET-MAD alone, about three times as hard and from another seed. In rev-vdW-DF2 its top was over 0.1 eV lower (about 14% of a typical barrier) in 24, and that much higher in 11. Only 10 of the lower ones were converged saddles that lead to the products, and those were at most 0.5 eV lower.", "As a test of the program alone, VASP made r²SCAN+rVV10 single points on the same structures for 1099 steps of smaller fragments without spin. Its barriers differed from our DFT code's by a mean 0.004 eV (0.6% of their mean size), and by at most 0.03."], "outcome": "The top is a saddle that was converged on DFT's forces, with a negative curvature along its mode. DFT relaxations from its two sides gave the structures before and after it. Those could stop at 0.05 eV/Å, so either may be a shelf and no true minimum.", "top_above_the_reactants_eV": {"rev-vdW-DF2": 0.06, "r²SCAN+rVV10": 0.06, "optB88-vdW": 0.07, "RPBE": -0.04, "range": "0.11 eV, of values near zero (0.01 eV without RPBE)"}, "reaction_energy_eV": {"rev-vdW-DF2": -0.65, "r²SCAN+rVV10": -0.76, "optB88-vdW": -0.6, "RPBE": -0.67, "range": "0.16 eV, 24% of their mean size (0.16 eV without RPBE)", "signs": "agree"}, "rates": {"about": "By transition-state theory, at kT/h over the highest in free energy of the top and the two sides, with no tunnelling, diffusion or count of equivalent paths. Where two fragments meet, a constant is per site, and is to be multiplied by both coverages. The adsorbate's atoms vibrate harmonically on a rigid slab, with imaginary modes and those under 50 cm⁻¹ raised to that, which understates the entropy of what is loosely bound.", "°C": [200, 300, 400], "forward": "In every method its free energy only falls, so it's at the theory's ceiling of kT/h, about 1e13 per s.", "backward": {"rev-vdW-DF2_zero_point_change_to_the_top_eV": 0.0, "rev-vdW-DF2_prefactor_over_the_top_at_300_°C_per_s": "1.2e+13", "log10_rate_constant_per_s": {"rev-vdW-DF2": [3.9, 5.4, 6.4], "r²SCAN+rVV10": [2.7, 4.4, 5.6], "optB88-vdW": [4.4, 5.8, 6.8], "RPBE": [3.8, 5.2, 6.3], "range": [1.7, 1.4, 1.2], "range_without_RPBE": [1.7, 1.4, 1.2]}}}, "in_rev-vdW-DF2": {"apart": {"CH3C(CH)CH3*": "C to 1 Al and 2 Co; H to 1 Al; C to 1 Co", "CH3C(C)CH3*": "C to 2 Al and 2 Co; C to 1 Co", "H*": "H to 2 Co"}, "along_the_path": {"before": {"eV_against_the_top_on_the_structures_mesh": -0.06, "parting_C1–H2_Å": 1.25, "bonded": "C to 1 Al and 2 Co; H to 1 Co"}, "top": {"eV_against_the_top_on_the_structures_mesh": 0.0, "parting_C1–H2_Å": 1.54, "bonded": "C to 1 Al and 2 Co; H to 1 Co"}, "after": {"eV_against_the_top_on_the_structures_mesh": -0.55, "parting_C1–H2_Å": 2.89, "bonded": "C to 1 Al and 2 Co; H to 2 Co"}}, "at_the_top": {"bonds_to_the_slab_Å": {"C1–Co(s)": [1.93, 1.97], "C1–Al(s)": [2.12], "H2–Co(s)": [1.51]}, "own_bonds_Å": {"C1–C3": 1.38, "C3–C4": 1.5, "C3–C8": 1.5}, "bader_charge_e": -0.77, "bader_charges_e": {"C1": -0.77, "C3": -0.03, "C4": 0.01, "C8": 0.02}, "work_function_eV": {"clean": 5.0, "with_it": 4.31}, "d_band_centre_of_the_bonded_atoms_when_clean_eV": -0.72, "largest_move_of_a_slab_atom_Å": 0.16, "wavenumbers_cm-1": "654i 55 95 106 131 150 238 249 343 430 487 502 579 838 922 931 1036 1050 1181 1336 1346 1400 1413 1414 1432 1493 1950 2907 2914 2956 2962 3014 3015", "structure_Å": "C1 0.00 0.00 1.26; H2 -0.17 -1.53 1.37; C3 -0.42 0.37 2.52; C4 0.09 1.61 3.20; H5 -0.74 2.30 3.43; H6 0.56 1.35 4.16; H7 0.84 2.14 2.59; C8 -1.35 -0.46 3.36; H9 -0.83 -0.82 4.26; H10 -2.20 0.15 3.71; H11 -1.74 -1.33 2.82; Al(s) -1.42 0.99 0.03; Co(s) 1.10 0.78 -0.12; Co(s) -0.43 -1.35 -0.10"}}, "notes": ["In RPBE the top lies below the reactants or the products, so the barrier is only the rise to the higher of those."], "run_times": ["a search for a fragment's poses with the learned potential PET-MAD (75 atoms): 518 s on 16 vCPUs (AMD EPYC).", "a search for a step's saddles with the learned potential PET-MAD (75 atoms): 975 s on 16 vCPUs (AMD EPYC).", "rev-vdW-DF2 search for a saddle and its ends in our DFT code, with the learned potential PET-MAD choosing the steps (75 atoms): 834 s on 16 vCPUs (AMD EPYC).", "rev-vdW-DF2 relaxation of a slab in our DFT code (64 atoms): 17 s on 16 vCPUs (AMD EPYC).", "rev-vdW-DF2 single point on a slab in our DFT code, with a search for lower electronic states, 3 runs (64 to 75 atoms): 11 to 404 s each on 16 vCPUs (AMD EPYC).", "r²SCAN+rVV10 single point on a slab in our DFT code, with a search for lower electronic states, 2 runs (64 to 75 atoms): 66 to 183 s each on 16 vCPUs (AMD EPYC).", "optB88-vdW single point on a slab in our DFT code, with a search for lower electronic states, 2 runs (64 to 75 atoms): 23 to 62 s each on 16 vCPUs (AMD EPYC).", "RPBE single point on a slab in our DFT code, with a search for lower electronic states, 2 runs (64 to 75 atoms): 18 to 79 s each on 16 vCPUs (AMD EPYC, Intel Xeon).", "searches for saddles and their ends with a learned potential, and not DFT (75 atoms): 15 s on one shared H100.", "rev-vdW-DF2 force constants of an adsorbate by finite differences in our DFT code, 2 runs (75 atoms): 291 to 395 s each on 16 vCPUs (AMD EPYC)."]}